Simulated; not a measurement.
{"material": "amorphous SiO₂/largely crystalline HfO₂ with an oxide layer of 50% B and 50% Ca", "family": "dipole layers between amorphous silica and largely crystalline hafnia", "design": {"dopant": "Ca", "codopant": "B", "share": 50}, "added_cations_1e14_per_cm2": {"B": 3.63, "Ca": 3.63}, "method": "Learned potentials made this structure. NEP89 quenched the two films, and PET-MAD relaxed them, and then, with every mass set to 25 u, melted the middle of the stack at 5000 K, held it at 3200 K for 4.5 ps, cooled it to 1400 K in 9 ps and then to 100 K, and relaxed it. r²SCAN at 500 eV (PAW, Γ point, dipole correction) then relaxed it for up to 12 steps, towards 0.12 eV/Å. Atoms tagged 0 stayed where the potentials put them, and those tagged 2 moved as one body. The undoped stacks' and crystalline oxides' values were calculated beforehand in the DFT code, with the same PAW files. A threshold shift is the vacuum step of a blank, which is the same stack with a layer of HfO₂, less this stack's.", "check_against_measurements": "This method missed its check: for six elements, differences between mean shifts were 0.32 V off, where 0.25 was allowed and predicting no change gives 0.44. That supports a large change's direction, and not its size. The other quantities are unchecked. No measured shift was compared for B. No measured shift was compared for Ca.", "limits": "There is no silicon channel, gate metal or fixed charge, and the layer was put at the interface by hand. The potentials have no explicit long-range electrostatics. PET-MAD's energies favour large dipoles more than r²SCAN's do, so it probably exaggerates differences between layers. The slab's free faces can set its gap. The melt's height is fixed by an assumed volume for each oxide, which the added thickness mostly repeats.", "note": "This is one small glass. Its step scatters from glass to glass by 0.6 to 1.2 V, depending on the layer, so only the mean of many is a prediction. A state's shares are as the DFT code divides it among the atoms, and another division would give other shares.", "zero_of_the_shifts": "The blank only adds HfO₂ to HfO₂, which should shift nothing, yet its vacuum step lies 0.26 ± 0.05 V from that of the stack with no layer, for an unknown cause. So the zero of these shifts is unsure by about that much, and those from the blank were mostly more negative than the measured ones.", "threshold_shift_of_all_cells_V": {"mean": -0.657, "standard_error": 0.076, "cells": 128, "mean_from_the_stack_with_no_layer": -0.392}, "r2SCAN": {"vacuum_step_hafnia_less_silica_eV": -0.7, "slab_gap_eV": 4.421, "highest_filled_state_shares": {"O": 0.95, "Si": 0.0, "Hf": 0.05, "B": 0.0, "Ca": 0.0}, "lowest_empty_state_shares": {"O": 0.41, "Si": 0.0, "Hf": 0.58, "B": 0.0, "Ca": 0.01}, "threshold_shift_V": -1.206, "largest_force_left_eV_per_angstrom": 0.08, "dopants": {"B": {"effective_coordination_number": 2.93, "oxygen_bond_angstrom": 1.372, "share_of_its_oxygens_on_Si": 0.27, "share_of_its_oxygens_on_Hf": 0.55}, "Ca": {"effective_coordination_number": 4.06, "oxygen_bond_angstrom": 2.279, "share_of_its_oxygens_on_Si": 0.44, "share_of_its_oxygens_on_Hf": 0.56}}, "Si_O_Si_bridges": 41, "oxygens_on_one_Si": 14, "O_O_bonds": 0}, "structure_from_the_learned_potentials": {"cell_angstrom": [10.5, 10.5, 29.0], "elements": "O O O O O Si O Si O O O O Si O Si O Si O Si O O O O Si O Si Si Si O Si O O O Si O Si Si O Si Si O O Si O O Si O Si O O O O O O O Si Si O O O O Si O O O O O O Si O O Si O Hf O O O O Hf Hf O O Hf O O Hf O O Hf O Hf O O O O O Hf O Hf O O O O O O O Hf O O O Hf Hf Hf O O Hf O Hf Hf O O O Hf Hf Hf O O O O O O Hf Hf Hf O O Hf O O O O O O Hf O O B B O Ca B O Ca O O O O Ca O B Ca O", "tags": "000101110101011001100000000101101110000000101101110011000101111110111101122221211211221121212222121122221221211221121212221111222112111211111212111111111111111111", "positions_angstrom": [[1.98, 3.914, 8.133], [7.871, 2.614, 8.251], [5.545, 5.747, 6.755], [4.724, 7.614, 10.071], [4.013, 0.08, 6.175], [7.521, 9.964, 15.869], [3.82, 9.184, 14.943], [0.831, 9.08, 15.936], [9.98, 6.447, 5.373], [1.004, 2.1, 13.189], [4.756, 4.007, 8.523], [6.969, 0.925, 11.882], [0.583, 4.335, 8.863], [6.833, 9.355, 10.29], [3.367, 7.861, 10.887], [0.914, 9.46, 9.113], [7.845, 2.907, 6.636], [3.967, 4.82, 10.912], [2.145, 10.436, 9.763], [8.814, 4.104, 6.115], [8.344, 1.584, 5.801], [6.611, 7.559, 8.432], [1.002, 4.284, 5.719], [5.262, 9.753, 6.791], [1.362, 9.98, 6.599], [8.335, 0.04, 6.323], [10.143, 5.045, 6.214], [2.263, 1.451, 12.52], [5.351, 8.254, 6.168], [3.482, 5.499, 12.292], [7.379, 9.929, 17.501], [2.798, 0.661, 8.427], [1.494, 7.661, 15.976], [7.854, 10.371, 11.022], [4.74, 2.63, 15.03], [9.176, 7.733, 6.012], [5.084, 4.227, 6.953], [10.095, 8.07, 7.308], [2.203, 3.553, 6.545], [0.196, 9.522, 7.664], [6.27, 3.27, 6.385], [4.989, 9.603, 8.378], [4.679, 3.203, 13.539], [9.394, 0.018, 7.578], [8.778, 0.774, 10.011], [5.26, 4.283, 10.031], [2.123, 1.965, 6.24], [0.986, 6.187, 11.322], [1.864, 5.382, 12.424], [6.514, 5.203, 10.326], [6.756, 10.362, 6.662], [8.835, 9.25, 5.394], [1.997, 7.102, 10.434], [3.724, 7.144, 12.334], [10.26, 2.956, 9.035], [2.582, 0.539, 6.827], [6.294, 7.138, 6.885], [3.079, 9.422, 10.637], [7.734, 7.048, 6.204], [5.59, 2.712, 10.449], [8.189, 3.066, 10.92], [6.72, 2.478, 11.551], [6.216, 3.227, 12.896], [10.251, 6.949, 12.019], [1.903, 1.048, 10.935], [10.331, 5.324, 7.816], [3.636, 2.383, 12.595], [0.377, 5.07, 10.3], [8.826, 2.335, 9.533], [4.16, 4.791, 13.58], [3.7, 4.014, 6.137], [5.787, 8.577, 9.348], [4.353, 5.113, 17.119], [1.84, 7.311, 22.099], [5.337, 0.628, 23.627], [0.089, 0.942, 21.8], [5.336, 3.435, 23.565], [5.149, 4.884, 19.764], [8.84, 2.061, 22.094], [3.738, 8.873, 19.492], [1.982, 7.333, 19.973], [1.837, 0.629, 23.622], [0.001, 3.47, 19.333], [2.764, 0.118, 13.401], [5.341, 8.688, 23.573], [5.341, 7.312, 22.103], [8.96, 6.101, 16.278], [0.053, 9.258, 14.502], [3.59, 9.977, 23.198], [1.952, 10.399, 15.708], [0.091, 9.979, 23.196], [9.749, 4.037, 15.241], [3.589, 0.943, 21.807], [8.84, 5.876, 23.624], [5.335, 5.875, 23.626], [7.094, 8.72, 21.622], [3.635, 3.547, 19.496], [0.089, 6.195, 21.804], [7.245, 6.542, 15.229], [3.962, 7.723, 17.885], [1.838, 5.875, 23.62], [3.589, 6.196, 21.804], [1.836, 3.436, 23.559], [7.089, 6.196, 21.811], [1.821, 2.454, 19.853], [3.583, 3.465, 21.609], [0.087, 4.724, 23.189], [5.421, 7.559, 20.037], [0.089, 8.716, 21.618], [8.855, 4.766, 19.859], [8.621, 1.095, 17.996], [3.585, 4.725, 23.19], [5.338, 2.061, 22.098], [8.744, 2.269, 19.822], [10.442, 1.959, 17.827], [7.091, 9.978, 23.202], [7.008, 2.399, 17.783], [1.838, 2.06, 22.091], [7.073, 8.971, 19.387], [1.843, 8.686, 23.568], [8.838, 3.437, 23.563], [0.084, 3.466, 21.606], [9.307, 8.242, 13.378], [5.383, 6.316, 18.39], [0.12, 8.9, 19.328], [8.94, 10.119, 19.437], [7.087, 3.47, 21.612], [7.09, 0.946, 21.813], [8.841, 8.688, 23.576], [6.432, 4.806, 15.403], [5.331, 10.0, 19.359], [7.088, 4.726, 23.195], [5.502, 3.499, 16.637], [8.75, 6.145, 18.433], [8.785, 7.623, 19.918], [8.844, 0.629, 23.624], [6.999, 3.563, 19.551], [1.94, 9.854, 19.27], [5.314, 2.408, 20.04], [7.085, 7.428, 17.964], [6.985, 4.95, 18.043], [3.598, 8.719, 21.617], [0.265, 6.898, 18.562], [8.841, 7.315, 22.104], [9.962, 4.543, 17.61], [1.666, 5.007, 19.272], [2.862, 10.141, 14.65], [1.346, 6.336, 19.236], [8.469, 0.786, 15.809], [8.279, 5.427, 11.481], [5.169, 9.016, 15.151], [3.863, 2.612, 17.771], [10.221, 1.947, 14.884], [8.743, 9.522, 12.053], [5.999, 10.092, 15.254], [8.102, 8.629, 15.122], [7.976, 6.659, 13.409], [2.081, 1.11, 17.868], [5.547, 7.702, 15.305], [9.61, 4.811, 16.276], [3.413, 6.789, 15.782], [0.032, 9.507, 17.311]]}, "structure_after_r2SCAN": {"cell_angstrom": [10.5, 10.5, 29.0], "elements": "O O O O O Si O Si O O O O Si O Si O Si O Si O O O O Si O Si Si Si O Si O O O Si O Si Si O Si Si O O Si O O Si O Si O O O O O O O Si Si O O O O Si O O O O O O Si O O Si O Hf O O O O Hf Hf O O Hf O O Hf O O Hf O Hf O O O O O Hf O Hf O O O O O O O Hf O O O Hf Hf Hf O O Hf O Hf Hf O O O Hf Hf Hf O O O O O O Hf Hf Hf O O Hf O O O O O O Hf O O B B O Ca B O Ca O O O O Ca O B Ca O", "tags": "000101110101011001100000000101101110000000101101110011000101111110111101122221211211221121212222121122221221211221121212221111222112111211111212111111111111111111", "positions_angstrom": [[1.98, 3.914, 8.133], [7.871, 2.614, 8.251], [5.545, 5.747, 6.755], [4.805, 7.635, 10.13], [4.013, 0.08, 6.175], [7.573, 9.841, 15.706], [3.886, 9.037, 14.755], [0.899, 8.985, 15.753], [9.98, 6.447, 5.373], [1.107, 2.051, 13.193], [4.756, 4.007, 8.523], [7.026, 0.919, 11.888], [0.583, 4.335, 8.863], [6.865, 9.39, 10.255], [3.411, 7.834, 10.885], [0.914, 9.46, 9.113], [7.845, 2.907, 6.636], [4.088, 4.804, 10.92], [2.153, 10.414, 9.752], [8.814, 4.104, 6.115], [8.344, 1.584, 5.801], [6.611, 7.559, 8.432], [1.002, 4.284, 5.719], [5.262, 9.753, 6.791], [1.362, 9.98, 6.599], [8.335, 0.04, 6.323], [10.143, 5.045, 6.214], [2.336, 1.42, 12.468], [5.351, 8.254, 6.168], [3.537, 5.46, 12.275], [7.456, 9.787, 17.33], [2.798, 0.661, 8.427], [1.534, 7.554, 15.732], [7.894, 10.376, 11.001], [4.809, 2.479, 14.887], [9.176, 7.733, 6.012], [5.084, 4.227, 6.953], [10.095, 8.07, 7.308], [2.203, 3.553, 6.545], [0.196, 9.522, 7.664], [6.27, 3.27, 6.385], [4.989, 9.603, 8.378], [4.718, 3.161, 13.452], [9.394, 0.018, 7.578], [8.806, 0.769, 9.981], [5.341, 4.254, 10.0], [2.123, 1.965, 6.24], [1.067, 6.153, 11.284], [1.92, 5.323, 12.377], [6.609, 5.17, 10.214], [6.756, 10.362, 6.662], [8.835, 9.25, 5.394], [2.1, 7.009, 10.364], [3.738, 7.109, 12.335], [10.26, 2.956, 9.035], [2.582, 0.539, 6.827], [6.294, 7.138, 6.885], [3.069, 9.375, 10.614], [7.734, 7.048, 6.204], [5.678, 2.675, 10.373], [8.241, 3.048, 10.91], [6.773, 2.462, 11.513], [6.237, 3.26, 12.803], [10.355, 6.959, 11.949], [1.916, 1.028, 10.904], [10.331, 5.324, 7.816], [3.691, 2.372, 12.475], [0.388, 5.052, 10.296], [8.841, 2.327, 9.517], [4.173, 4.74, 13.576], [3.7, 4.014, 6.137], [5.815, 8.598, 9.345], [4.439, 4.963, 16.891], [1.934, 7.143, 21.877], [5.431, 0.46, 23.405], [0.183, 0.774, 21.579], [5.43, 3.268, 23.343], [5.225, 4.727, 19.536], [8.934, 1.893, 21.872], [3.817, 8.713, 19.28], [2.068, 7.181, 19.755], [1.931, 0.461, 23.4], [0.096, 3.328, 19.1], [2.892, 0.073, 13.28], [5.435, 8.521, 23.351], [5.434, 7.144, 21.882], [9.047, 5.988, 16.08], [0.113, 9.242, 14.341], [3.684, 9.809, 22.977], [2.058, 10.266, 15.562], [0.185, 9.811, 22.975], [9.854, 3.978, 14.99], [3.683, 0.775, 21.585], [8.934, 5.708, 23.402], [5.429, 5.707, 23.405], [7.187, 8.552, 21.4], [3.736, 3.381, 19.29], [0.183, 6.027, 21.583], [7.314, 6.405, 15.068], [4.016, 7.556, 17.674], [1.932, 5.707, 23.398], [3.683, 6.028, 21.582], [1.93, 3.268, 23.338], [7.183, 6.028, 21.59], [1.908, 2.303, 19.621], [3.677, 3.297, 21.388], [0.181, 4.557, 22.967], [5.508, 7.39, 19.812], [0.183, 8.548, 21.397], [8.957, 4.604, 19.636], [8.72, 0.931, 17.818], [3.679, 4.557, 22.969], [5.432, 1.893, 21.876], [8.845, 2.106, 19.605], [10.525, 1.823, 17.574], [7.184, 9.81, 22.981], [7.112, 2.244, 17.586], [1.932, 1.892, 21.869], [7.145, 8.802, 19.18], [1.936, 8.519, 23.346], [8.932, 3.269, 23.341], [0.178, 3.298, 21.384], [9.357, 8.19, 13.275], [5.454, 6.164, 18.163], [0.207, 8.75, 19.136], [9.029, 9.955, 19.254], [7.181, 3.302, 21.39], [7.183, 0.778, 21.591], [8.935, 8.52, 23.354], [6.541, 4.653, 15.212], [5.409, 9.826, 19.141], [7.181, 4.558, 22.974], [5.612, 3.351, 16.463], [8.828, 5.989, 18.22], [8.853, 7.457, 19.697], [8.938, 0.462, 23.402], [7.093, 3.401, 19.34], [2.028, 9.708, 19.062], [5.413, 2.247, 19.818], [7.154, 7.272, 17.716], [7.067, 4.793, 17.843], [3.692, 8.551, 21.395], [0.342, 6.762, 18.353], [8.934, 7.147, 21.882], [10.063, 4.41, 17.381], [1.735, 4.866, 19.057], [2.961, 10.028, 14.501], [1.42, 6.193, 19.017], [8.51, 0.66, 15.623], [8.39, 5.394, 11.365], [5.227, 8.852, 14.973], [3.971, 2.463, 17.564], [10.286, 1.865, 14.834], [8.801, 9.494, 11.977], [6.054, 9.935, 15.087], [8.174, 8.502, 14.997], [8.044, 6.576, 13.256], [2.182, 0.975, 17.66], [5.598, 7.541, 15.116], [9.714, 4.711, 16.051], [3.444, 6.62, 15.599], [0.099, 9.389, 17.127]]}, "run_times": ["melt and quench of 2 cells with the learned potential PET-MAD, 64 runs (162 atoms): 2,116 to 6,489 s each on 4 vCPUs (AMD EPYC, Intel Xeon).", "r²SCAN relaxation, 128 runs (162 atoms): 113 to 1,052 s each on 16 vCPUs (AMD EPYC, Intel Xeon).", "HSE06 single point, 4 runs (162 atoms): 430 to 796 s each on 16 vCPUs (AMD EPYC, Intel Xeon)."]}